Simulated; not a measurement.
{"formula": "Sr3Mg2In", "space_group": "P-3m1", "property": "Bader charges", "method": {"name": "r²SCAN, with Bader's analysis of the density", "program": "our DFT code", "known_error": "In our tests on over 100 crystals, our DFT code's and VASP's mean charges of an element differed by 0.01 e in the median, and by about 0.3 e at most, in perchlorates, where our DFT code's match a calculation with all the electrons."}, "notes": ["Sites are numbered by element in the order of the structure's list, and are given only where an element's atoms differ by 0.05 e or more.", "A Bader charge is not an oxidation state: in a salt it's usually smaller, and in an alloy it also counts how the atoms share the space.", "Our own script averages the atoms' charges, and gives any maximum of the density on a bond between two like atoms of a non-metal or metalloid to those atoms.", "Electrons between the atoms, as in an electride, count as an atom's unless the density has a maximum there."], "structure": {"cell": {"a": 5.836, "c": 14.35}, "sites": [["Sr", "2c", 0, 0, 0.2441], ["Sr", "2d", "1/3", "2/3", 0.0829], ["Sr", "2d", "1/3", "2/3", 0.5893], ["Mg", "1a", 0, 0, 0], ["Mg", "1b", 0, 0, 0.5], ["Mg", "2d", "1/3", "2/3", 0.3356], ["In", "2d", "1/3", "2/3", 0.8341]], "relaxed_in": "r²SCAN", "starting_structure": "a calculated one from the Alexandria database"}, "values": {"mean_charges_e": {"Sr": 1.19, "Mg": -0.84, "In": -1.89}, "charges_of_unlike_sites_e": {"Sr1": 1.2, "Sr2": 1.22, "Sr3": 1.15, "Mg1": -0.61, "Mg2": -1.06, "Mg3": -0.85}, "mean_basin_volumes_Å3": {"Sr": 24.1, "Mg": 42.3, "In": 54.7}}, "ground_state": {"method": "r²SCAN", "program": "our DFT code", "energy_above_hull_meV_per_atom": 46, "magnetic_order": "none"}, "run_times": {"this_property": ["Our DFT code, r²SCAN single point with Bader charges (12 atoms, 243 k-points): 27 s on 4 vCPUs (AMD EPYC)."]}}